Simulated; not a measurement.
{"material": "HfO2 with Sc on 6.25% of the cation sites and compensating vacancies on 1.56% of the O sites, as a (001) film at +1% biaxial strain", "wanted": "its permittivity, stiffness and piezoelectric constants", "series": ["Fluorite oxides with 2 Sc on cation sites and 1 anion vacancy, in a cell of 32 formula units, as a (001) film at +1% strain: the host changes", "HfO2 with 2 X on cation sites and 1 anion vacancy, in a cell of 32 formula units, as a (001) film at +1% strain: the element X changes", "HfO2 with 2 Sc on cation sites and 1 anion vacancy, in a cell of 32 formula units, as a (001) film: the strain changes"], "method": "Plane-wave PAW DFT in our DFT code, at 0 K, in a neutral periodic cell of 32 formula units, Hf30Sc2O63, with a smooth cutoff centred at 570 eV (510 in HSE06). Structures were searched with the learned potential PET-MAD, and relaxed on the forces of r²SCAN+rVV10. The cations are in one fixed quasi-random arrangement. Vacancies and guest anions are on the lowest sites that a search of each stress-free phase found. The search for the tetragonal phase leans against forms in which Hf and Zr lose their eighth bond, so such a form can lie lower. The film is a bulk cell with no surfaces, whose plane is held at this strain from the same composition's stress-free polar phase (positive is tensile). It can stretch and shear out of that plane. The other phases are clamped to that plane, each in the lowest of the orientations that fit it best. One that wasn't found may last in an orientation that fits less well. Values in r²SCAN, PBEsol and LDA are each relaxed again in that functional, on its own lattice. Gaps are between the last filled and the first empty level on four k-points that include Γ, after a search for lower electronic states, and HSE06's are on the r²SCAN+rVV10 structures. Optical permittivities and Born charges are by perturbation theory, on k-points that our DFT code refines. The ions' harmonic response, the stiffness and the Berry phases are by finite differences on the k-point (¼, ¼, ¼).", "definitions": "Permittivities are relative and at fixed strain, stiffnesses are at fixed field, and piezoelectric constants are the proper ones. All are those of one domain, with no part from moving walls, hopping defects or a change of phase. Axes 1, 2 and 3 are x, y and z, which lie along or near each cell's a, b and c. In the polar phase a is the long axis, and c points along the polarisation as counted from the fluorite structure. The tetragonal phase has a cell like the fluorite's, and its fourfold axis is that of its largest shift, which is usually a. d33f is along the normal of the film, with the plane across it clamped. A mean is a third of the trace. Stiffnesses are the slopes of the stress in the strained state, and C13 is that of σ3. The effective polar frequency is that at which one vibration with all the Born charges' strength would give the ions' part of the permittivity. The shifts are means along axis 3, for a field or a strain along it, and linearity is tested only there. Coordinations are Hoppe's effective ones.", "known_errors": ["Mean errors of r²SCAN+rVV10 against measurements at room temperature, with marks that were set beforehand: monoclinic and polar fluorites' static permittivity, 17% on 4 values (mark 25%); bulk yttria-stabilised zirconia's static permittivity, 21% on 4 values (mark 20%) and 44% on 1 change with doping, which misses; doped tetragonal and cubic films' static permittivity, 41% on 6 values (mark 25%), which misses; yttria-stabilised zirconia's optical permittivity, 9% on 1 value (mark 10%).", "For HfO2 and its alloys alone, the sizes were off by these amounts: static permittivity −31 to +145% (8 values).", "For ZrO2 and its alloys alone, the sizes were off by these amounts: static permittivity −11 to +27% (6 values); optical permittivity +9% (1 value).", "Laboratories differ by up to about half on these permittivities. Stiffnesses, piezoelectric constants, strained films and uncompensated vacancies weren't checked against measurements.", "Against denser k-meshes, in one or two doped cells, the semilocal permittivities, stiffnesses and e33 moved by 0.2% at most, and the shears' e by under 2%, but the one k-point splits tetragonal HfO2's two equal principal values by up to 6%.", "In 16 polar cells VASP, along our DFT code's patterns of shifts, differed on average by 2.9% in the ions' part of ε33, 3.7% in e33 and 0.6% in C33.", "In 3 doped hafnias, the standard deviation between two or three quasi-random arrangements was 0 to 2% in the monoclinic phase's mean static permittivity, 1 to 5% in the polar one's, 18 to 39% in the tetragonal one's and 7 to 43% in e33.", "In 5 doped zirconias, the standard deviation between two or three quasi-random arrangements was 0 to 1% in the monoclinic phase's mean static permittivity, 1 to 10% in the polar one's, 2 to 7% in the tetragonal one's and 3 to 32% in e33."], "phases": {"polar orthorhombic (Pca2₁)": {"mean_static_permittivity": {"r²SCAN+rVV10": 21.7, "r²SCAN": 22.5, "PBEsol": 23.2, "LDA": 21.8}, "static_permittivity_normal_to_the_film": {"r²SCAN+rVV10": 22.4, "r²SCAN": 23.2, "PBEsol": 23.4, "LDA": 21.9}, "static_permittivity_11_22_33": {"r²SCAN+rVV10": [19.3, 23.6, 22.4], "r²SCAN": [19.7, 24.6, 23.2], "PBEsol": [20.6, 25.5, 23.4], "LDA": [19.5, 24.0, 21.9]}, "mean_optical_permittivity": {"r²SCAN+rVV10": 4.69, "r²SCAN": 4.66, "PBEsol": 5.09, "LDA": 5.12}, "e33_C_per_m2": {"r²SCAN+rVV10": -1.54, "r²SCAN": -1.47, "PBEsol": -1.5, "LDA": -1.59}, "e31_C_per_m2": {"r²SCAN+rVV10": -1.88, "r²SCAN": -2.25, "PBEsol": -1.86, "LDA": -1.47}, "e32_C_per_m2": {"r²SCAN+rVV10": -1.43, "r²SCAN": -1.48, "PBEsol": -1.4, "LDA": -1.32}, "e15_C_per_m2": {"r²SCAN+rVV10": -0.33, "r²SCAN": -0.41, "PBEsol": -0.34, "LDA": -0.25}, "e24_C_per_m2": {"r²SCAN+rVV10": 0.53, "r²SCAN": 0.5, "PBEsol": 0.57, "LDA": 0.61}, "d33f_pm_per_V": {"r²SCAN+rVV10": -3.98, "r²SCAN": -3.8, "PBEsol": -4.05, "LDA": -4.14}, "C11_C22_C33_GPa": {"r²SCAN+rVV10": [348, 394, 387], "r²SCAN": [317, 389, 387], "PBEsol": [332, 375, 369], "LDA": [377, 396, 383]}, "C23_C13_C12_GPa": {"r²SCAN+rVV10": [123, 102, 125], "r²SCAN": [121, 90, 111], "PBEsol": [120, 101, 121], "LDA": [129, 119, 142]}, "C44_C55_C66_GPa": {"r²SCAN+rVV10": [89, 84, 119], "r²SCAN": [87, 77, 114], "PBEsol": [83, 78, 112], "LDA": [88, 88, 123]}, "gap_eV": {"r²SCAN+rVV10": 3.89, "r²SCAN": 3.99, "PBEsol": 3.53, "LDA": 3.47, "HSE06": 5.06}, "lattice_constants_A": {"r²SCAN+rVV10": [5.276, 5.069, 5.025], "r²SCAN": [5.292, 5.08, 5.042], "PBEsol": [5.273, 5.068, 5.022], "LDA": [5.226, 5.027, 4.976]}, "what_explains_them_in_r²SCAN+rVV10": {"angles_deg": [89.8, 89.8, 90.0], "volume_per_cation_site_A3": 33.6, "density_g_per_cm3": 9.965, "by_element": {"Sc": {"coordination": 6.2, "bond_A": 2.143, "bader_charge_e": 2.12, "mean_born_charge_e": 3.9, "shift_against_O_pm_per_MV_per_cm": 0.93, "shift_against_O_pm_per_percent_of_strain": -1.5}, "Hf": {"coordination": 6.7, "bond_A": 2.135, "bader_charge_e": 2.73, "mean_born_charge_e": 5.17, "shift_against_O_pm_per_MV_per_cm": 0.72, "shift_against_O_pm_per_percent_of_strain": -1.07}, "O": {"coordination": 3.4, "bond_A": 2.135, "bader_charge_e": -1.37, "mean_born_charge_e": -2.59}}, "mean_stress_in_the_plane_GPa": 4.6, "anions'_mean_polar_shift_A": 0.265, "vacancies'_and_guest_anions'_sites": [{"what": "anion vacancy", "bonded_sites": ["Hf", "Hf", "Sc"], "nearest_dopant_A": 2.0}], "effective_polar_frequency_per_cm": 300, "ions'_part_of_the_permittivity_33": {"linear": 17.7, "between fields of ±1 MV/cm": 17.8}, "with_the_ions_clamped": {"e33_C_per_m2": 0.57, "C33_GPa": 439}, "ions'_part_of_e33_C_per_m2": {"linear": -2.1, "between strains of ±0.5%": -2.11}}}, "tetragonal (P4₂/nmc)": {"not_found": "It relaxed to a structure nearer to the polar phase. It ended 0.34 Å rms from the pure polar phase, with 6 atoms over 0.7 Å from its sites, and 48% of the way to the tetragonal phase."}, "monoclinic (P2₁/c)": {"orientation": "It has its long axis (when stress-free) along the film's normal and its twofold axis in the film's plane.", "mean_static_permittivity": {"r²SCAN+rVV10": 17.6, "r²SCAN": 18.1, "PBEsol": 18.7, "LDA": 17.8}, "static_permittivity_normal_to_the_film": {"r²SCAN+rVV10": 14.9, "r²SCAN": 15.4, "PBEsol": 15.7, "LDA": 14.9}, "static_permittivity's_principal_values": {"r²SCAN+rVV10": [14.6, 19.0, 19.3], "r²SCAN": [15.1, 19.5, 19.8], "PBEsol": [15.4, 20.1, 20.5], "LDA": [14.6, 19.0, 19.6]}, "mean_optical_permittivity": {"r²SCAN+rVV10": 4.57, "r²SCAN": 4.53, "PBEsol": 4.93, "LDA": 4.96}, "gap_eV": {"r²SCAN+rVV10": 4.08, "r²SCAN": 4.16, "PBEsol": 3.69, "LDA": 3.62, "HSE06": 5.26}, "lattice_constants_A": {"r²SCAN+rVV10": [5.276, 5.069, 5.213], "r²SCAN": [5.292, 5.08, 5.241], "PBEsol": [5.273, 5.068, 5.225], "LDA": [5.226, 5.027, 5.175]}, "what_explains_them_in_r²SCAN+rVV10": {"angles_deg": [99.1, 90.0, 90.0], "volume_per_cation_site_A3": 34.42, "density_g_per_cm3": 9.729, "by_element": {"Sc": {"coordination": 6.2, "bond_A": 2.135, "bader_charge_e": 2.11, "mean_born_charge_e": 3.85, "shift_against_O_pm_per_MV_per_cm": 0.54}, "Hf": {"coordination": 6.7, "bond_A": 2.13, "bader_charge_e": 2.72, "mean_born_charge_e": 5.1, "shift_against_O_pm_per_MV_per_cm": 0.42}, "O": {"coordination": 3.4, "bond_A": 2.131, "bader_charge_e": -1.36, "mean_born_charge_e": -2.55}}, "mean_stress_in_the_plane_GPa": 3.4, "vacancies'_and_guest_anions'_sites": [{"what": "anion vacancy", "bonded_sites": ["Hf", "Hf", "Sc"], "nearest_dopant_A": 2.1}], "effective_polar_frequency_per_cm": 338, "ions'_part_of_the_permittivity_33": {"linear": 10.5, "between fields of ±1 MV/cm": 10.6}}}}, "changes": {"from": "HfO2 with Sc on 6.25% of the cation sites and compensating vacancies on 1.56% of the O sites, as a (001) film at 0% biaxial strain", "the polar phase's static permittivity normal to the film": {"r²SCAN+rVV10": 0.7, "r²SCAN": 0.9, "PBEsol": 0.7, "LDA": 0.5, "methods_agree_on_the_sign": "yes"}, "the polar phase's e33, in C/m²": {"r²SCAN+rVV10": -0.29, "r²SCAN": -0.34, "PBEsol": -0.3, "LDA": -0.26, "methods_agree_on_the_sign": "yes"}, "the polar phase's d33 with its plane clamped, in pm/V": {"r²SCAN+rVV10": -0.9, "r²SCAN": -1.0, "PBEsol": -0.96, "LDA": -0.84, "methods_agree_on_the_sign": "yes"}, "the monoclinic phase's static permittivity normal to the film, with its long axis (when stress-free) along the film's normal and its twofold axis in the film's plane": {"r²SCAN+rVV10": 0.2, "r²SCAN": 0.4, "PBEsol": 0.3, "LDA": 0.3, "methods_agree_on_the_sign": "too close to tell"}}, "r²SCAN+rVV10_structure_of_the_polar_phase": {"cell_A": [[10.553, 0.0, 0.0], [0.0, 10.138, 0.0], [0.033, 0.033, 10.051]], "fractional_positions": {"Sc": "0.9846 0.9957 0.9974; 0.7769 0.4704 0.7389", "Hf": "0.9836 0.9908 0.5026; 0.0142 0.7568 0.7540; 0.0172 0.7596 0.2499; 0.9814 0.4921 0.9974; 0.9836 0.4926 0.4981; 0.0173 0.2554 0.7520; 0.0168 0.2580 0.2476; 0.7676 0.9888 0.7500; 0.7693 0.9957 0.2530; 0.7422 0.7689 0.0188; 0.7347 0.7571 0.5006; 0.7660 0.4921 0.2508; 0.7354 0.2575 0.0008; 0.7340 0.2561 0.4981; 0.4842 0.9925 0.9969; 0.4831 0.9954 0.4970; 0.4986 0.7654 0.7413; 0.5146 0.7590 0.2499; 0.4871 0.4917 0.0020; 0.4865 0.4899 0.5028; 0.5181 0.2590 0.7514; 0.5156 0.2591 0.2495; 0.2600 0.9937 0.7501; 0.2654 0.9915 0.2479; 0.2317 0.7586 0.0005; 0.2306 0.7576 0.4991; 0.2670 0.4896 0.7509; 0.2667 0.4918 0.2504; 0.2328 0.2593 0.0025; 0.2330 0.2582 0.4992", "O": "0.8597 0.8504 0.8762; 0.8830 0.8528 0.6270; 0.8663 0.8570 0.3778; 0.8829 0.8566 0.1305; 0.9191 0.5932 0.8228; 0.8181 0.5888 0.5668; 0.9337 0.5907 0.3187; 0.8151 0.5917 0.0702; 0.8719 0.3460 0.8751; 0.8874 0.3506 0.6221; 0.8644 0.3567 0.3740; 0.8847 0.3596 0.1250; 0.9331 0.0855 0.8119; 0.8138 0.0863 0.5689; 0.9337 0.0925 0.3241; 0.8169 0.0932 0.0748; 0.6155 0.8617 0.8756; 0.6304 0.8928 0.6269; 0.6140 0.8920 0.3765; 0.6345 0.9005 0.1276; 0.5741 0.6535 0.5856; 0.6832 0.6611 0.3208; 0.5731 0.6589 0.0699; 0.6194 0.3958 0.8747; 0.6350 0.3868 0.6233; 0.6153 0.3946 0.3747; 0.6352 0.3926 0.1260; 0.6801 0.1516 0.8253; 0.5658 0.1586 0.5702; 0.6814 0.1601 0.3206; 0.5646 0.1605 0.0689; 0.3600 0.8578 0.8720; 0.3786 0.8595 0.6204; 0.3637 0.8559 0.3725; 0.3877 0.8566 0.1216; 0.4430 0.5930 0.8233; 0.3220 0.5952 0.5758; 0.4344 0.5921 0.3246; 0.3198 0.5922 0.0724; 0.3682 0.3568 0.8760; 0.3859 0.3568 0.6263; 0.3662 0.3576 0.3767; 0.3843 0.3566 0.1264; 0.4354 0.0855 0.8161; 0.3151 0.0912 0.5693; 0.4333 0.0908 0.3191; 0.3190 0.0892 0.0673; 0.1140 0.8911 0.8752; 0.1320 0.8928 0.6255; 0.1147 0.8942 0.3762; 0.1384 0.8891 0.1281; 0.1819 0.6559 0.8212; 0.0672 0.6581 0.5724; 0.1825 0.6580 0.3223; 0.0653 0.6590 0.0695; 0.1171 0.3954 0.8753; 0.1368 0.3941 0.6257; 0.1152 0.3928 0.3747; 0.1354 0.3965 0.1255; 0.1847 0.1615 0.8216; 0.0675 0.1586 0.5704; 0.1846 0.1602 0.3187; 0.0690 0.1621 0.0709"}}, "run_times": ["one phase's search with PET-MAD, and its r²SCAN+rVV10 relaxations in our DFT code, 3 runs (95 atoms): 795 to 1,087 s each on 4 vCPUs (AMD EPYC).", "one phase's search with PET-MAD, and its r²SCAN+rVV10 relaxations in our DFT code, 3 runs (95 atoms): 920 to 1,996 s each on 8 vCPUs (AMD EPYC).", "one phase's r²SCAN+rVV10 relaxations in our DFT code as a clamped film, with starts and steps from PET-MAD, 3 runs (95 atoms): 192 to 485 s each on 8 vCPUs (AMD EPYC 9755).", "r²SCAN+rVV10 relaxations and responses to fields and strains, for 2 phases, in our DFT code (95 atoms): 7,651 s on 8 vCPUs (Intel Xeon).", "the phases relaxed again in r²SCAN, in our DFT code, with steps from PET-MAD (95 atoms): 137 s on 8 vCPUs (AMD EPYC).", "r²SCAN relaxations and responses to fields and strains, for 2 phases, in our DFT code (95 atoms): 2,520 s on 8 vCPUs (AMD EPYC).", "the phases relaxed again in PBEsol, in our DFT code, with steps from PET-MAD (95 atoms): 158 s on 8 vCPUs (AMD EPYC).", "PBEsol relaxations and responses to fields and strains, for 2 phases, in our DFT code (95 atoms): 4,196 s on 8 vCPUs (Intel Xeon).", "the phases relaxed again in LDA, in our DFT code, with steps from PET-MAD (95 atoms): 152 s on 8 vCPUs (AMD EPYC).", "LDA relaxations and responses to fields and strains, for 2 phases, in our DFT code (95 atoms): 3,883 s on 8 vCPUs (Intel Xeon).", "HSE06 single points in our DFT code, with a search for lower electronic states (95 atoms): 788 s on 16 vCPUs (AMD EPYC)."]}